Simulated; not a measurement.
{"formula": "YBiO3", "space_group": "Pnma", "property": "spin–orbit splittings at the band edges", "method": {"name": "r²SCAN with spin–orbit coupling", "program": "dft", "known_error": "In our tests on 11 semiconductors with no atom heavier than tellurium, r²SCAN's split-off energies were typically 5% under the measured ones (in Carrier and Wei, arXiv:cond-mat/0403409), while its gaps are usually too narrow, and its spin splittings have had only one test against measurement (Sakano et al., arXiv:1205.3005)."}, "notes": ["The bands, and so the gap, were made self-consistent with spin–orbit coupling, with no atom moved.", "The crystal has an inversion, which with time reversal keeps every level twofold, so no band's spins are split.", "The remaining notes are on the crystal's structure and ground state.", "With spin–orbit coupling a gap in r²SCAN is usually too narrow, so it needn't be nearer the real one than the gap without."], "values": {"r²SCAN_gap_without_the_coupling_eV": 3.35, "r²SCAN_gap_with_the_coupling_eV": 2.95, "valence_top_at": "Γ", "conduction_bottom_at": "Γ", "valence_spin_splitting_meV": 0, "valence_spin_splitting_coefficient_α_eV_Å": 0, "conduction_spin_splitting_meV": 0, "conduction_spin_splitting_coefficient_α_eV_Å": 0}, "measured": ["Measured on YBiO3 (defective fluorite-type cubic, Fm-3m): smallest direct gap 3.6 eV (film, spectroscopic ellipsometry and optical transmission)."], "structure": {"cell": {"a": 6.233, "b": 8.395, "c": 5.755}, "sites": [["Y", "4a", 0, 0, 0], ["Bi", "4c", 0.0302, 0.25, 0.4875], ["O", "4c", 0.4486, 0.25, 0.6484], ["O", "8d", 0.1798, 0.567, 0.6638]], "relaxed_in": "r²SCAN", "starting_structure": "a calculated one from the Alexandria database"}, "ground_state": {"method": "r²SCAN", "program": "dft", "energy_above_hull_meV_per_atom": 53, "magnetic_order": "none"}, "notes_on_the_results": {"notes": ["Without the coupling, neither edge is a threefold level that lies clear of the other bands, so no split-off energy is given.", "The remaining notes are on the crystal's structure and ground state.", "Without spin–orbit coupling, a wide gap in r²SCAN of an oxide of Bi is typically within about 10% of the measured edge of absorption."]}, "run_times": {"this_property": ["r²SCAN+SOC single point with band energies (20 atoms, 36 k-points, with a search for the band edges over many further k-points): 14 s on 16 vCPUs (AMD EPYC)."]}}